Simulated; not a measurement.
{"formula": "LiYF4", "space_group": "I4_1/a", "property": "the electronic and static permittivities, Born charges and optical vibrations at Γ", "method": {"name": "the dielectric response, starting from the crystal as relaxed in HSEsol", "program": "our DFT code", "run_in": "HSEsol", "as_run": ["Our DFT code calculated the response to a field and the vibrations at Γ by perturbation theory in HSEsol, for the relaxed crystal. The force constants come from a coarser k-mesh than usual, and are corrected by the change that r²SCAN shows between the two."], "by_quantity": ["birefringence: HSEsol, of the electrons alone, at long wavelengths; in size", "refractive index: HSEsol, of the electrons alone, at long wavelengths"], "in_general": "Perturbation theory gives the electronic permittivity and, except in most magnets, the Born charges. Where it can't take the ground state's functional, another stands in. Harmonic vibrations give the ions' part. Against measurements, r²SCAN's electronic permittivity was typically 5% off (HSE06's 2%), at worst 31% high or 66% low, and the top frequency 3%. Across 120 crystals, r²SCAN's static permittivity was typically 4% off below 20, and 21% above. Our DFT code gives the electrons' response and force constants. A repeat uses VASP. Our own scripts take slopes where runs give only forces or Berry phases, impose symmetry and sum rules, find the modes, and apply Gonze and Lee's formulas."}, "notes": ["Our DFT code calculated the response to a field and the vibrations at Γ by perturbation theory in HSEsol, for the relaxed crystal. The force constants come from a coarser k-mesh than usual, and are corrected by the change that r²SCAN shows between the two."], "values": {"electronic_permittivity": 2.2, "static_permittivity": 7.6, "refractive_index": 1.483, "birefringence": 0.027, "lowest_optical_vibration_at_Γ_in_cm⁻¹": 145, "highest_vibration_at_Γ_without_the_longitudinal_shift_in_cm⁻¹": 465, "highest_vibration_at_Γ_with_the_longitudinal_shift_in_cm⁻¹": 589}, "structure": {"origin_choice": 2, "cell": {"a": 5.129, "c": 10.628}, "sites": [["Li", "4a", 0, 0.25, 0.125], ["Y", "4b", 0, 0.25, 0.625], ["F", "16f", 0.1643, 0.0317, 0.7939]], "relaxed_in": "HSEsol", "starting_structure": "a measured one from the Crystallography Open Database"}, "notes_on_the_results": {"notes": ["Electronic permittivity ε∞, with the ions held: 2.17 in the plane of a and b and 2.25 along c, with a mean of 2.20. Well below the gap and above the vibrations, the mean gives a refractive index of 1.483, and the birefringence is 0.027, with the higher index for a field along c.", "Born charges in e, as means over directions: Li +1.10, Y +3.54, F −1.16 (principal values −1.57, −1.16 and −0.75).", "Static permittivity, with the ions free and the cell held: 7.57 in the plane of a and b and 7.67 along c, with a mean of 7.60. Of the 5.40 that the ions add to the mean, 1.64 comes from the vibration at 145 cm⁻¹ (kinetic energy 89% F), 0.76 from that at 332 cm⁻¹ (77% F and 22% Y) and 0.67 from that at 206 cm⁻¹ (83% F and 11% Li). The polar vibrations' mean frequency, weighted by what each adds and taken over inverse squares, is 210 cm⁻¹.", "Optical vibrations at Γ, without the longitudinal shift, run from 145 to 465 cm⁻¹, and number 33. The lowest one's kinetic energy is 89% F, and the highest one's 65% Li and 35% F. With the field that a long polar wave brings, the highest frequency in any direction is 589 cm⁻¹, and that vibration's kinetic energy is 52% Li, 38% F and 10% Y."]}, "run_times": {"this_calculation": ["Our DFT code, HSEsol DFPT Γ-point phonons with their ground state (12 atoms, 32 k-points): 4.6 min on 16 vCPUs (Intel Xeon).", "Our DFT code, r²SCAN DFPT Γ-point phonons with their ground state, 2 runs (12 atoms): 31 s (32 k-points) and 50 s (75 k-points) on 16 vCPUs.", "Our DFT code, HSEsol single point (12 atoms, 16 k-points): 6 s on 16 vCPUs (AMD EPYC).", "Our DFT code, HSEsol DFPT permittivity and Born charges with their ground state (12 atoms, 16 k-points): 43 s on 16 vCPUs (AMD EPYC).", "Together these used 1.8 vCPU-hours."]}}